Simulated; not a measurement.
{"formula": "CdAl2Te4", "space_group": "I-4", "property": "point defect", "of": {"defect": "Te vacancy"}, "method": {"name": "r²SCAN+rVV10 supercell at one k-point, searched from several starting structures in PBEsol, corrected for its size, and set against HSE06's band edges", "program": "VASP 6.6.1, with our DFT code for the band edges and the permittivity, and pydefect 0.10.1 for the correction", "known_error": "Seven anion vacancies' levels were 0.6 eV from measured ones on average; formation energies were 0.5 eV off for Schottky and Frenkel pairs, nearly all in halides, and a like calculation of neutral oxygen vacancies was 0.8 eV off."}, "notes": ["Charges from +2 to −2 were calculated, in a supercell of 56 atoms whose images lie 12.4 Å apart. There, at one mean-value k-point, away from Γ, VASP relaxed 14 defect structures with PBEsol, and then, with r²SCAN+rVV10, the best at each charge that the defect held. A relaxation stops, often at its first step in the second functional, once it is predicted to gain under 4 meV more in the first or 8 meV in the second, and that gain is counted. One that runs out of steps may have up to 50 meV left. The size correction (after Kumagai and Oba) uses a static permittivity of 9.5 to 9.6 by axis.", "The remaining notes are on the crystal's structure and ground state.", "The gap in r²SCAN+rVV10 is typically 20 to 30% too narrow, by our tests.", "With spin–orbit coupling a gap in r²SCAN+rVV10 is usually too narrow, so it needn't be nearer the real one than the gap without."], "caution": "Some of these results are doubtful; see the notes after them.", "structure": {"cell": {"a": 6.193, "c": 11.782}, "sites": [["Cd", "2a", 0, 0, 0], ["Al", "2b", 0, 0, 0.5], ["Al", "2c", 0, 0.5, 0.25], ["Te", "8g", 0.2261, 0.2455, 0.6378]], "relaxed_in": "r²SCAN+rVV10", "starting_structure": "a calculated one from the Materials Project"}, "values": {"host_band_gap_eV": 2.57, "stable_charges": [2, 0, -1, -2], "transition_levels": [{"charges": "+2/0", "above_valence_band_eV": 0.74, "below_conduction_band_eV": 1.83}, {"charges": "0/-1", "above_valence_band_eV": 1.5, "below_conduction_band_eV": 1.07}, {"charges": "-1/-2", "above_valence_band_eV": 1.89, "below_conduction_band_eV": 0.69}], "formation_energy_with_fermi_level_at_valence_band_top_eV": {"+2": 0.46, "0": 1.94, "-1": 3.44, "-2": 5.33}, "formation_energy_with_fermi_level_in_mid_gap_eV": 1.94, "growth_for_these_energies": {"favours_the_defect": "most", "chemical_potentials_from_elements_at_0_K_eV": {"Te": -0.95}, "in_equilibrium_with": ["elemental Al", "solid CdTe from the Materials Project"]}, "opposite_growth": {"chemical_potentials_from_elements_at_0_K_eV": {"Te": 0.0}, "in_equilibrium_with": ["elemental Te"], "adds_to_formation_energy_eV": 0.95}, "unpaired_electrons": {"+2": 0, "0": 0, "-1": 1, "-2": 0}, "capture_of_a_carrier": {"charge_before": -1, "captures": "hole", "zero_phonon_line_eV": 1.5, "relaxation_energy_eV": 0.4, "mean_phonon_energy_meV": null, "huang_rhys_factor": null, "classical_barrier_to_nonradiative_capture_eV": null, "emission_peak_if_radiative_eV": 1.1, "emission_width_at_300_K_eV": 0.35}}, "ground_state": {"method": "r²SCAN+rVV10", "program": "our DFT code", "energy_above_hull_meV_per_atom": 0, "magnetic_order": "none"}, "notes_on_the_results": {"notes": ["Aligned by the mean electrostatic potential, HSE06's valence-band top lies 0.25 eV below r²SCAN+rVV10's, and its conduction-band bottom 0.12 eV above r²SCAN+rVV10's, whose gap is 2.20 eV with the supercell's settings. These values leave out spin–orbit coupling, which narrows the ground state's gap by 0.26 eV. Unless it is said below, a deep level stays put while those edges move, so its depth changes by that edge's shift.", "The level (+2/0) takes more than one electron at once (negative U), and there the charge +1 lies 0.29 eV higher with its electron self-trapped (and its self-interaction taken out).", "At a charge of +2, its 2 nearest Al (at first 2.63 Å away) move about 0.75 Å outwards, and its nearest Cd (at first 2.83 Å away) moves about 0.65 Å outwards. At a charge of 0, its 2 nearest Al (at first 2.63 Å away) move about 0.5 Å inwards, and its nearest Cd (at first 2.83 Å away) moves about 0.6 Å outwards. At a charge of −1, with one unpaired electron and 60% of the atoms' spin on two Al, one Te and one Cd, one Cd atom nearby moves 1.7 Å towards the site, and then has 2 Al at 2.80 Å and 2 Te at 3.10 to 3.27 Å. At a charge of −2, one Cd atom nearby moves 2.0 Å towards the site, and then has 2 Al at 2.61 to 2.66 Å.", "At a charge of −1 the defect can capture a hole from the valence-band top, which frees 1.50 eV. The atoms then rearrange, by 30.2 amu^½ Å in mass-weighted distance, and give 0.40 eV to phonons, so the emission peaks at 1.10 eV. Of that relaxation, 0.05 eV is the correction for the cell's size, mostly for the ions' polarisation beyond it. The motion and its forces are only those within the cell. An atom moves by 1.5 Å or more, so that distance is too long if a like site lies nearer. By the forces that set off that motion, the phonons' mean energy is 19 meV, and so the Huang–Rhys factor is 22. That makes the band 0.20 eV wide at half its height in the cold, and 0.35 eV at 300 K. The two states' parabolas cross 0.74 eV up, which is the classical barrier to capture without light. Any error in HSE06's gap passes into these energies. One pair of parabolas doesn't describe so long a move, so the phonons' energy, the Huang–Rhys factor and the barrier can't be trusted. In our tests in GaN, this method's emission peaks were 0.15 to 0.9 eV too low.", "With the Fermi level at the valence-band top, the formation energy is 1.49 eV at a charge of +1. By these runs that charge is never stable.", "Only the nearest neighbours are listed, so longer bonds may be left out. HSE06 often makes so wide a gap too narrow, by a few tenths of an eV or, in the widest, by over 2 eV, so levels may lie further from one edge or both than is given, and one just inside the true gap may be missed. The edges' error also passes into the formation energies of charged states, and of those with a shallow or localised carrier."]}, "run_times": {"this_property": ["Our DFT code, r²SCAN single point, 2 runs (7 atoms): 9 s (4×4×4 k-mesh) and 17 s (200 k-points) on 4 vCPUs (AMD EPYC).", "Our DFT code, r²SCAN single point with band energies, 2 runs (7 atoms, 4×4×4 k-mesh): 11 s (bands at 26 k-points) and 18 s (bands at 62 k-points) on 4 vCPUs (AMD EPYC).", "Our DFT code, HSE06 single point with band energies (7 atoms, 4×4×4 k-mesh, bands at 2 k-points): 56 s on 16 vCPUs (AMD EPYC).", "Our DFT code, r²SCAN single point with band energies (7 atoms, 75 k-points, bands at 4 k-points): 9 s on 4 vCPUs (Intel Xeon 6975P-C).", "Our DFT code, r²SCAN DFPT Γ-point phonons, permittivity and Born charges with their ground state (7 atoms, 75 k-points, 7×7×7 k-mesh for the density and further k-points of its own for the field's response): 2.2 min on 4 vCPUs (AMD EPYC 9R45).", "pydefect, finite-size charge corrections, 22 runs: 2 to 4 s each on 4 vCPUs, summing to 52 s.", "Its runs, timed or not, include those on the perfect crystal, and any on an element, but not those behind its hull of competing phases."]}}